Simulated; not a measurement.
{"formula": "CrMnIr2", "space_group": "P4/mmm", "property": "surface energy and work function", "of": {"face": "(0 0 1)", "terminations": ["CrMn, with 2 Ir at 1.84 Å beneath it as cut", "2 Ir, with CrMn at 1.84 Å beneath it as cut"]}, "method": {"name": "r²SCAN on a slab", "program": "dft", "known_error": "In our r²SCAN tests on four faces of Fe and Ni, work functions were 0.25 to 1.0 eV too low, and Fe's mean surface energy matched measurement; other magnets' are untested."}, "notes": ["The slab was started in the crystal's magnetic order, and no other was tried at the face.", "The surface stress is rough: in our test on one face of a metal, it went from 0.8 to 1.9 N/m with the mesh and the thickness.", "The moments are sizes, for each element's outermost atoms, however deep those lie. Each is within a sphere whose radius is about 0.4 of its atom's shortest bond, so a change in that bond at the face changes the value by that alone.", "The cut breaks 27.1 Cr–Ir (2.66 Å) and 27.1 Mn–Ir (2.66 Å) bonds per nm², for the two new faces together.", "The slab's two sides differ, so its energy and stress are their means, and any pair of numbers is in the order of the terminations.", "The slab is bare and stoichiometric. A learned potential (PET-OMat) chose its cut and starting positions, from which r²SCAN relaxed it, with its middle held. A reconstruction may have been missed, and no other thickness was tried.", "The values leave out spin–orbit coupling.", "The remaining notes are on the crystal's structure and ground state.", "r²SCAN can give a metal moments that are too large, or that the real one lacks, and can choose the wrong order."], "structure": {"cell": {"a": 3.84, "c": 3.678}, "sites": [["Cr", "1a", 0, 0, 0], ["Mn", "1c", 0.5, 0.5, 0], ["Ir", "2e", 0, 0.5, 0.5]], "relaxed_in": "r²SCAN", "starting_structure": "a calculated one from the Alexandria database", "slab": {"atoms": 12, "thickness_A": 11.0, "surface_cell": {"a": 3.84, "b": 3.84, "gamma": 90.0}}}, "values": {"mean_surface_energy_J_per_m2": 2.76, "work_function_eV": [4.31, 5.02], "mean_tensile_surface_stress_averaged_over_directions_N_per_m": 1.2, "outer_atoms_move_out_from_slab_middle_A": [{"Cr": 0.02, "Mn": -0.08}, {"Ir": -0.1}], "moment_within_spheres_of_topmost_atoms_μB": [{"Cr": 3.45, "Mn": 3.82}, {"Cr": 2.48, "Mn": 3.24}], "their_moment_within_spheres_in_the_crystal_μB": [{"Cr": 2.73, "Mn": 3.31}, {"Cr": 2.73, "Mn": 3.31}]}, "ground_state": {"method": "r²SCAN", "program": "dft", "energy_above_hull_meV_per_atom": 0, "magnetic_order": "ferrimagnetic"}, "run_times": {"this_property": ["The learned potential PET-OMat, first guess at the structure, which DFT may not use (4 atoms): 11 s on 4 vCPUs (AMD EPYC).", "The learned potential PET-OMat, screening and relaxations of candidate slabs, 3 runs (at most 96 atoms): from 16 s (1 face) to 96 s (13 faces) on 16 vCPUs (AMD EPYC), summing to 2.2 min.", "r²SCAN relaxation in a fixed cell, 3 runs (spin-polarised, cell with vacuum): from 21 s (12 atoms, 100 k-points, 4 steps) to 42 s (20 atoms, 49 k-points, 6 steps) on 16 vCPUs, summing to 1.7 min.", "r²SCAN single point, 3 runs (spin-polarised, cell with vacuum): from 24 s (12 atoms, 225 k-points) to 36 s (20 atoms, 121 k-points) on 16 vCPUs, summing to 95 s.", "r²SCAN single point, 3 runs (4 atoms, spin-polarised): from 61 s (3,825 k-points) to 2.4 min (3,630 k-points) on 4 vCPUs (Intel Xeon), summing to 4.7 min.", "Together these used 1.8 vCPU-hours.", "These runs were for 3 cuts of its faces together."]}}